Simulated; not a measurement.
{"formula": "Zn5TeSe4", "space_group": "I-4m2", "property": "point defect", "of": {"defect": "Se vacancy", "site": ["Se", "4f", 0, 0.5, 0.6451]}, "method": {"name": "HSE06 supercell at one k-point, with the atoms held where r²SCAN left them after a search in PBEsol, and corrected for its size", "program": "VASP 6.6.1, with our DFT code for the band gap and the permittivities, and pydefect 0.10.1 for the correction", "known_error": "Seven anion vacancies' levels were 0.5 eV from measured ones on average."}, "notes": ["The remaining notes are on the crystal's structure and ground state.", "The gap in r²SCAN is typically 20 to 30% too narrow, by our tests.", "With spin–orbit coupling a gap in r²SCAN is usually too narrow, so it needn't be nearer the real one than the gap without."], "caution": "Some of these results are doubtful; see the notes after them.", "structure": {"cell": {"a": 4.078, "c": 28.681}, "sites": [["Zn", "2a", 0, 0, 0], ["Zn", "4e", 0, 0, 0.1937], ["Zn", "4e", 0, 0, 0.4033], ["Te", "2c", 0, 0.5, 0.25], ["Se", "4f", 0, 0.5, 0.0483], ["Se", "4f", 0, 0.5, 0.6451]], "relaxed_in": "r²SCAN", "starting_structure": "a calculated one from the Materials Project"}, "values": {"host_band_gap_eV": 2.07, "stable_charges": [2, 0], "further_charges_may_be_stable": true, "transition_levels": [{"charges": "+2/0", "above_valence_band_eV": 1.15, "below_conduction_band_eV": 0.92}]}, "ground_state": {"method": "r²SCAN", "program": "our DFT code", "energy_above_hull_meV_per_atom": 15, "magnetic_order": "none"}, "notes_on_the_results": {"notes": ["Charges from +2 to 0 were calculated, in a supercell of 90 atoms whose images lie 12.2 Å apart. There, at one mean-value k-point, away from Γ, VASP relaxed eight defect structures with PBEsol, and then, with r²SCAN, the best at each charge that the defect held. A relaxation stops, often at its first step in the second functional, once it is predicted to gain under 4 meV more in the first or 8 meV in the second, and that gain is counted. One that runs out of steps may have up to 50 meV left. The size correction (after Kumagai and Oba) uses a static permittivity of 9.7 to 9.8 by axis. Of two sites it is on the one that is lowest at a charge of +2, by 0.08 eV in PBEsol. Its other charges were started only there, and on another site its levels may differ.", "VASP then ran HSE06 on four of the defect's structures and on the perfect cell, with the atoms held. Those are the states that were stable in r²SCAN or might become so, and the hybrid hasn't tested any other charge. The valence-band top is the perfect cell's highest level, moved by r²SCAN's step from its k-point to the true top, and the gap of 2.1 eV is HSE06's by our DFT code. These values leave out spin–orbit coupling, which narrows the ground state's gap by 0.21 eV.", "As the Fermi level rises through the gap, the defect's charge seems to go from +2 to 0. (+2/0) lies 1.15 eV above the valence-band top and 0.92 eV below the conduction-band bottom. It takes more than one electron at once (negative U), and there the charge +1 lies 0.49 eV higher. No negative state was found to be stable in the gap.", "Counting from the valence-band top, the study from r²SCAN's energies, in the same gap, has (+2/0) at 1.06 eV.", "At a charge of +2, its 4 nearest Zn (at first 2.47 Å away) move about 0.65 Å outwards. At a charge of 0, its 4 nearest Zn (at first 2.47 Å away) move by up to 0.6 Å outwards and 0.7 Å inwards.", "No run was made at a negative charge, since the search stops where PBEsol shows no level of the defect's own for more electrons, so such a state isn't ruled out.", "The study in r²SCAN has these doubts, which the hybrid hasn't tested. A separate search, for the crystal's doping limits, found this defect lower, with a formation energy at the valence-band top of 5.92 eV at a charge of −2, though perhaps on another site. So a stable charge or a level may be missing or wrong here."]}, "run_times": {"this_property": ["Our DFT code, r²SCAN single point (10 atoms, 49 k-points): 7 s on 4 vCPUs (Intel Xeon 6975P-C).", "Our DFT code, HSE06 single point (10 atoms, 49 k-points): 40 s on 16 vCPUs (Intel Xeon).", "Our DFT code, r²SCAN single point with band energies (10 atoms, 81 k-points, bands at 4 k-points): 9 s on 4 vCPUs (Intel Xeon 6975P-C).", "Our DFT code, r²SCAN DFPT Γ-point phonons, permittivity and Born charges with their ground state (10 atoms, 81 k-points, 392-point k-mesh for the density and further k-points of its own for the field's response): 68 s on 16 vCPUs (AMD EPYC).", "pydefect, finite-size charge corrections, 14 runs: 2 to 6 s each on 4 vCPUs, summing to 45 s.", "Its runs, timed or not, include those on the perfect crystal, and the semilocal search for the defect's structures."]}}